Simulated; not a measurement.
{"formula": "LaNiC2", "space_group": "Amm2", "property": "sound speeds, the Debye temperature, and rough estimates of the thermal conductivity", "method": {"name": "Christoffel's equation for sound, starting from the crystal as relaxed in MS2", "program": "VASP 6.6.1", "run_in": "MS2", "by_quantity": ["Debye temperature, longitudinal speed of sound, transverse speed of sound: MS2, from the elastic constants"], "in_general": "The elastic constants, from strained cells in the ground state's own method, give the speeds and the Debye temperature. Cahill's model gives the conductivity of a glass, and Slack's formula a rough one for the crystal, with no scattering calculated and the anharmonicity guessed from Poisson's ratio. In our test on 51 measured crystals, with r²SCAN's elastic constants, Slack's was typically off by a factor of 2.6, either way. The ground state's own program gives the stresses. Our own scripts fit the elastic constants to them, and apply the published formulas."}, "structure": {"cell": {"a": 3.976, "b": 4.493, "c": 6.133}, "sites": [["La", "2a", 0, 0, 0], ["Ni", "2b", 0.5, 0, 0.3904], ["C", "4e", 0.5, 0.151, 0.6961]], "relaxed_in": "MS2", "starting_structure": "a calculated one from the Materials Project"}, "values": {"longitudinal_sound_speed_of_a_polycrystal_in_km/s": 6.2, "shear_sound_speed_of_a_polycrystal_in_km/s": 3.57, "Debye_mean_of_the_sound_speeds_in_km/s": 3.93, "highest_sound_speed_in_any_direction_in_km/s": 6.99, "lowest_sound_speed_in_any_direction_in_km/s": 3.23, "acoustic_impedance_of_a_polycrystal_in_MRayl": 41.6, "Debye_temperature_from_the_elastic_constants_in_K": 490, "least_lattice_thermal_conductivity_at_300_K_by_Cahill's_model_in_W/(m_K)": 1.1, "lattice_thermal_conductivity_at_300_K_by_Slack's_formula_in_W/(m_K)": null}, "notes_on_the_results": {"notes": ["Sound, from the elastic constants by VASP's MS2: in a polycrystal 6.20 km/s lengthwise and 3.57 in shear, from a bulk modulus of 144 GPa, a shear modulus of 85.5 GPa and a density of 6.72 g/cm³. Its acoustic impedance is 41.6 MRayl.", "The three waves' speeds in km/s are 5.46, 3.50 and 3.23 along a; 6.77, 4.26 and 3.23 along b; 6.26, 4.26 and 3.50 along c. Over all directions they range from 3.23 to 6.99.", "Debye temperature: 490 K, from a mean speed of 3.93 km/s, which is over the single crystal's directions and weights the slowest waves most.", "Cahill's model gives 1.10 W/(m K) at 300 K for the conductivity that its lattice would have as a glass, which is roughly the least that it could have.", "In MS2 it is a metal, whose electrons carry and scatter heat, so Slack's estimate is left out."]}, "run_times": {"this_calculation": ["The learned potential PET-OMat, finite-difference Hessian to precondition DFT's relaxation, 6 runs (4 atoms): 9 to 10 s each on 4 vCPUs (Intel Xeon), summing to 56 s.", "VASP, MS2 relaxation in a fixed cell for the elastic constants, 6 runs (4 atoms, 19×19×19 k-mesh): from 31 min to 3.3 h (both of those: 3 steps) on 32 vCPUs, summing to 6.6 h.", "Together these used 210 vCPU-hours."]}}